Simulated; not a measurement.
{"step": "CH2C(CH2)NH2* → CH2C(CH)NH2* + H*", "face": "β-Mo₂N(001)", "about": "Part of a network of reactions for the thermal atomic layer deposition of Mo2N on itself. The slab was cut from the crystal at rev-vdW-DF2's lattice (a = 4.244, c = 7.987 Å), and is 10.3 Å thick, with its lowest 67% of atoms held and Mo and N outermost. In rev-vdW-DF2 it had the lowest surface energy of 12 endings with the film's own formula, of 8 low-index faces that aren't polar, each in its smallest cell. In rev-vdW-DF2's tests of this slab with Cl, CO and an adatom, a finer k-mesh than the energies' moved an energy of adsorption by up to 0.03 eV (1.3%), a wider cell (where the site was the same) by 0.01 eV (0.4%), and more held layers by 0.01 eV (0.6%), where the percentages are of those energies' mean size. In rev-vdW-DF2 3.5% of the bulk crystal's phonon modes are imaginary, down to 125i cm⁻¹, so it may distort, though this slab didn't. By that functional's static energies this ending would take up more N wherever the film is stable, so a lone fragment here binds to a face that would probably be partly covered. Vibrations are taken on a rigid slab, so by the reduced mass the stretch of a bond to one of its N, other than H's, can be a quarter or more too low. The film is taken to be this form of the crystal, though it may grow in another, or be amorphous.", "method": "Plane-wave PAW DFT in our DFT code. rev-vdW-DF2 made the structures and vibrations, from starts that learned potentials proposed, and r²SCAN+rVV10, optB88-vdW and RPBE are single points on those structures. optB88-vdW is close kin to rev-vdW-DF2, so their agreement shows little, and RPBE has no dispersion, so it binds large fragments too weakly. A star marks what is adsorbed. Each fragment is alone in its cell on a clean face, where a film that grows is crowded and rough. Energies are electronic, with no zero-point energy unless they say so. The slab is Mo72N36, with its lowest 72 atoms held, in a cell of 1.08 nm² by 25 Å, with a dipole correction. Its k-mesh is 2×2 shifted for structures and 3×3 shifted for energies, which are extrapolated from a Gaussian smearing of 0.2 eV. Each energy had a search for lower electronic states. rev-vdW-DF2's also tested for a magnet, and the other methods have spin only where it found one. Wavenumbers are with the slab held still, so by the reduced mass the stretch of a bond to one of its atoms is too low, by up to about half where that atom is much the lighter. Reactants and products are each at their lowest found, and apart, from runs that aren't among those timed here. Atoms count as bonded within 1.22 times the sum of their covalent radii plus 0.1 Å, and hollows of different stacking aren't told apart.", "search": "The learned potential PET-MAD began 18 scans and 40 guesses with the bonds half made, and refined the lowest, which it also tried at 24 other places. Another learned potential climbed from 32 copies of the lowest tops. DFT tried 4 of the lowest paths, and a lower one may exist. Moves between sites and conformers are taken to be faster than the step. One calculator jumped between all these structures, which is the likely cause of any warning on its trajectory's energy.", "known_errors": ["Against 15 barriers of small molecules on Ru, Rh, Ir and NiAl, derived from measurements (three are those of functionals that match molecular beams, one of them RPBE), the mean absolute error was 0.41 eV (46% of the mean size) in rev-vdW-DF2, 0.50 (55%) in r²SCAN+rVV10, 0.35 (39%) in optB88-vdW and 0.16 (18%) in RPBE. On average rev-vdW-DF2 put the 7 from the gas 0.56 eV (77%) too low, the 5 splittings on the surface 0.29 eV (31%) too low and the 3 recombinations 0.28 eV (22%) too high. In rev-vdW-DF2, 29 differences between them of over 0.2 eV (0.87 on average) were 58% off, and 86% had the right sign. So rev-vdW-DF2 missed our pass mark (0.2 eV and 25%, with differences under 50% off and 85% right in sign). RPBE met it. Trends between faces are barely tested. No measured case had a halogen, a precursor or a large ligand, or was on Mo or a silicide.", "A random 162 steps were searched again on PET-MAD alone, about three times as hard and from another seed. In rev-vdW-DF2 its top was over 0.1 eV lower (about 14% of a typical barrier) in 24, and that much higher in 11. Only 10 of the lower ones were converged saddles that lead to the products, and those were at most 0.5 eV lower.", "As a test of the program alone, VASP made r²SCAN+rVV10 single points on the same structures for 1099 steps of smaller fragments without spin. Its barriers differed from our DFT code's by a mean 0.004 eV (0.6% of their mean size), and by at most 0.03."], "outcome": "The top is a saddle that was converged on DFT's forces, with a negative curvature along its mode. DFT relaxations from its two sides gave the structures before and after it. Those could stop at 0.05 eV/Å, so either may be a shelf and no true minimum.", "top_above_the_reactants_eV": {"rev-vdW-DF2": 0.51, "r²SCAN+rVV10": 0.51, "optB88-vdW": 0.55, "RPBE": 0.57, "range": "0.06 eV, 11% of their mean size (0.04 eV without RPBE)"}, "reaction_energy_eV": {"rev-vdW-DF2": -0.22, "r²SCAN+rVV10": -0.2, "optB88-vdW": -0.15, "RPBE": -0.13, "range": "0.09 eV, 51% of their mean size (0.07 eV without RPBE)", "signs": "agree"}, "rates": {"about": "By transition-state theory, at kT/h over the highest in free energy of the top and the two sides, with no tunnelling, diffusion or count of equivalent paths. Where two fragments meet, a constant is per site, and is to be multiplied by both coverages. The adsorbate's atoms vibrate harmonically on a rigid slab, with imaginary modes and those under 50 cm⁻¹ raised to that, which understates the entropy of what is loosely bound.", "°C": [200, 300, 400], "forward": {"rev-vdW-DF2_zero_point_change_to_the_top_eV": -0.13, "rev-vdW-DF2_prefactor_over_the_top_at_300_°C_per_s": "3.2e+12", "log10_rate_constant_per_s": {"rev-vdW-DF2": [8.4, 9.2, 9.7], "r²SCAN+rVV10": [8.4, 9.1, 9.7], "optB88-vdW": [7.9, 8.7, 9.3], "RPBE": [7.8, 8.6, 9.2], "range": [0.6, 0.6, 0.5], "range_without_RPBE": [0.5, 0.5, 0.4]}}, "backward": {"rev-vdW-DF2_zero_point_change_to_the_top_eV": 0.03, "rev-vdW-DF2_prefactor_over_the_top_at_300_°C_per_s": "5.6e+12", "log10_rate_constant_per_s": {"rev-vdW-DF2": [4.7, 6.1, 7.1], "r²SCAN+rVV10": [4.9, 6.3, 7.2], "optB88-vdW": [4.9, 6.3, 7.3], "RPBE": [5.0, 6.3, 7.3], "range": [0.3, 0.2, 0.2], "range_without_RPBE": [0.2, 0.2, 0.2]}}}, "in_rev-vdW-DF2": {"apart": {"CH2C(CH2)NH2*": "C to 1 Mo (×2); C to 2 Mo; N to 1 Mo", "CH2C(CH)NH2*": "C to 2 Mo; H to 1 Mo; C to 1 Mo (×2); N to 1 Mo", "H*": "H to 4 Mo"}, "along_the_path": {"before": {"eV_against_the_top_on_the_structures_mesh": -0.51, "parting_C5–H7_Å": 1.12, "bonded": "C to 1 Mo (×2); C to 2 Mo; N to 1 Mo"}, "top": {"eV_against_the_top_on_the_structures_mesh": 0.0, "parting_C5–H7_Å": 1.59, "bonded": "C to 1 Mo (×2); C to 2 Mo; H to 1 Mo (×2); N to 1 Mo"}, "after": {"eV_against_the_top_on_the_structures_mesh": -0.68, "parting_C5–H7_Å": 4.02, "bonded": "C to 1 Mo (×2); C to 2 Mo; H to 4 Mo; N to 1 Mo"}}, "at_the_top": {"bonds_to_the_slab_Å": {"C1–Mo(s)": [2.27], "C4–Mo(s)": [2.35], "C5–Mo(s)": [2.18, 2.19], "H6–Mo(s)": [2.1], "H7–Mo(s)": [1.83], "N8–Mo(s)": [2.21]}, "own_bonds_Å": {"C1–C4": 1.43, "C4–C5": 1.44, "C5–H6": 1.16, "C4–N8": 1.45}, "bader_charge_e": -0.9, "bader_charges_e": {"C1": -0.22, "C4": 0.17, "C5": -0.41, "N8": -1.05}, "work_function_eV": {"clean": 4.15, "with_it": 3.6}, "d_band_centre_of_the_bonded_atoms_when_clean_eV": -0.3, "largest_move_of_a_slab_atom_Å": 0.19, "wavenumbers_cm-1": "883i 176 194 243 328 330 383 480 535 551 623 654 693 805 830 908 954 983 1084 1134 1265 1370 1422 1532 1549 2395 3011 3092 3314 3427", "structure_Å": "C1 0.00 0.00 2.13; H2 -0.62 -0.83 2.48; H3 0.96 0.12 2.64; C4 -0.69 1.19 1.72; C5 -2.02 1.21 1.17; H6 -2.69 0.43 1.70; H7 -2.84 2.49 1.65; N8 -0.07 2.49 1.83; H9 -0.71 3.18 2.25; H10 0.82 2.47 2.34; Mo(s) -0.03 -0.08 -0.14; Mo(s) -2.92 -0.13 -0.31; Mo(s) -2.84 2.72 -0.16; Mo(s) 0.09 2.84 -0.35"}}, "doubts": ["Some of these results are doubtful; see the notes after them."], "notes_on_the_results": {"doubts": ["CH2C(CH2)NH2* had the program's warning on its electronic state: density in vacuum.", "CH2C(CH)NH2* had the program's warning on its electronic state: density in vacuum.", "The top had the program's warning on its electronic state: density in vacuum."]}, "run_times": ["a search for a fragment's poses with the learned potential PET-MAD (118 atoms): 513 s on 16 vCPUs (AMD EPYC).", "a search for a step's saddles with the learned potential PET-MAD (118 atoms): 1,015 s on 16 vCPUs (Intel Xeon).", "rev-vdW-DF2 search for a saddle and its ends in our DFT code, with the learned potential PET-MAD choosing the steps, 2 runs (118 atoms): 1,033 to 1,214 s each on 16 vCPUs (AMD EPYC).", "rev-vdW-DF2 relaxation of a slab in our DFT code (108 atoms): 56 s on 16 vCPUs (AMD EPYC).", "rev-vdW-DF2 single point on a slab in our DFT code, with a search for lower electronic states, 3 runs (108 to 118 atoms): 35 to 984 s each on 16 vCPUs (AMD EPYC, Intel Xeon).", "r²SCAN+rVV10 single point on a slab in our DFT code, with a search for lower electronic states, 2 runs (108 to 118 atoms): 332 to 414 s each on 16 vCPUs (AMD EPYC, Intel Xeon).", "optB88-vdW single point on a slab in our DFT code, with a search for lower electronic states, 2 runs (108 to 118 atoms): 247 to 274 s each on 16 vCPUs (Intel Xeon).", "RPBE single point on a slab in our DFT code, with a search for lower electronic states, 2 runs (108 to 118 atoms): 86 to 180 s each on 16 vCPUs (AMD EPYC, Intel Xeon).", "searches for saddles and their ends with a learned potential, and not DFT (118 atoms): 15 s on one shared H100.", "rev-vdW-DF2 force constants of an adsorbate by finite differences in our DFT code, 2 runs (118 atoms): 920 to 1,147 s each on 16 vCPUs (AMD EPYC, Intel Xeon)."]}